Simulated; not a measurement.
{"formula": "LaY2Mg", "space_group": "P4/mmm", "property": "a calculation that gave no result", "of": {"calculation": "magnetocrystalline anisotropy", "settings": {"functional": "r2SCAN", "self-consistent": false}}, "method": {"name": "magnetocrystalline anisotropy, for the crystal as relaxed in r²SCAN", "program": "dft"}, "notes": ["The remaining notes are on the crystal's structure and ground state.", "r²SCAN can give a metal moments that are too large, or that the real one lacks, and can choose the wrong order."], "structure": {"cell": {"a": 3.818, "c": 8.774}, "sites": [["La", "1a", 0, 0, 0], ["Y", "2h", 0.5, 0.5, 0.2818], ["Mg", "1b", 0, 0, 0.5]], "relaxed_in": "r²SCAN", "starting_structure": "a calculated one from the Alexandria database"}, "ground_state": {"method": "r²SCAN", "program": "dft", "energy_above_hull_meV_per_atom": 19, "magnetic_order": "antiferromagnetic"}, "notes_on_the_results": {"notes": ["The anisotropy is not settled, since the spins' response to spin–orbit coupling could not be solved."]}, "run_times": {"this_calculation": ["r²SCAN single point with force-theorem magnetic anisotropy, stopped by an error, 2 runs (8 atoms, 200 k-points, spin-polarised): 45 to 64 s each on 16 vCPUs (AMD EPYC)."]}}